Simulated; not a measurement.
{"formula": "BaLa2Ti3O10", "space_group": "Cmcm", "property": "infrared spectrum", "method": {"name": "r²SCAN, from the harmonic vibrations at Γ and the Born charges", "program": "dft", "known_error": "In our tests of r²SCAN on 200 measured infrared and Raman lines of 41 crystals, half of the frequencies were within 1.6% and nine in ten within 7%, soft ones worst, but no intensity was compared with a measurement."}, "notes": ["By symmetry, the optical modes are 14Ag + 10B1g + 4B2g + 14B3g, seen in Raman spectra alone; 17B1u + 17B2u + 11B3u, seen in infrared spectra alone; and 6Au, seen in neither.", "Only a few kinds of bond are examined in naming a mode's motion, so it may also stretch others.", "The lines are at their harmonic, transverse frequencies. Stability away from Γ wasn't calculated. Intensities are areas, averaged over directions and for a mole of the formula as it's written. A relative one has the largest as 100, and is null where symmetry forbids the line. Brackets give the direction of the field that is absorbed. Only the main shares of the kinetic energy are given.", "The remaining notes are on the crystal's structure and ground state.", "The gap in r²SCAN is typically 20 to 30% too narrow, by our tests."], "caution": "Some of these results are doubtful; see the notes after them.", "values": {"infrared_active_lines": 45, "strongest_line_cm-1": 126, "its_intensity_km_per_mol": 2457, "total_intensity_km_per_mol": 24112, "highest_polar_longitudinal_frequency_cm-1": 880, "lines": [{"frequency_cm-1": 63, "symmetry": "Ag", "relative_intensity": null, "raman_active": true, "kinetic_energy": "Ba 89%"}, {"frequency_cm-1": 64, "symmetry": "B3g", "relative_intensity": null, "raman_active": true, "kinetic_energy": "La 81%"}, {"frequency_cm-1": 66, "symmetry": "B1g", "relative_intensity": null, "raman_active": true, "kinetic_energy": "La 39%, Ba 32%, Ti 18%"}, {"frequency_cm-1": 68, "symmetry": "B1u (∥ c)", "relative_intensity": 43, "raman_active": false, "kinetic_energy": "La 50%, Ba 23%, O 22%"}, {"frequency_cm-1": 72, "symmetry": "B3u (∥ a)", "relative_intensity": 2, "raman_active": false, "kinetic_energy": "Ba 61%, La 24%"}, {"frequency_cm-1": 80, "symmetry": "B2u (∥ b)", "relative_intensity": 15, "raman_active": false, "kinetic_energy": "Ba 63%, O 16%, La 16%"}, {"frequency_cm-1": 87, "symmetry": "B1u (∥ c)", "relative_intensity": 34, "raman_active": false, "kinetic_energy": "Ba 44%, O 38%"}, {"frequency_cm-1": 88, "symmetry": "B2u (∥ b)", "relative_intensity": 0, "raman_active": false, "kinetic_energy": "La 84%"}, {"frequency_cm-1": 93, "symmetry": "B1g", "relative_intensity": null, "raman_active": true, "kinetic_energy": "Ba 53%, La 42%"}, {"frequency_cm-1": 94, "symmetry": "B3u (∥ a)", "relative_intensity": 5, "raman_active": false, "kinetic_energy": "La 86%"}, {"frequency_cm-1": 95, "symmetry": "Ag", "relative_intensity": null, "raman_active": true, "kinetic_energy": "La 89%"}, {"frequency_cm-1": 102, "symmetry": "B1g", "relative_intensity": null, "raman_active": true, "kinetic_energy": "La 92%"}, {"frequency_cm-1": 109, "symmetry": "B1u (∥ c)", "relative_intensity": 9, "raman_active": false, "kinetic_energy": "La 57%, O 36%"}, {"frequency_cm-1": 116, "symmetry": "B3g", "relative_intensity": null, "raman_active": true, "kinetic_energy": "Ba 52%, La 23%, Ti 17%"}, {"frequency_cm-1": 119, "symmetry": "Ag", "relative_intensity": null, "raman_active": true, "kinetic_energy": "La 63%, O 20%, Ti 17%"}, {"frequency_cm-1": 126, "symmetry": "B3u (∥ a)", "relative_intensity": 100, "raman_active": false, "kinetic_energy": "Ti 63%, O 26%", "motion": "stretches Ti–O"}, {"frequency_cm-1": 128, "symmetry": "Au", "relative_intensity": null, "raman_active": false, "kinetic_energy": "Ti 100%"}, {"frequency_cm-1": 148, "symmetry": "B3g", "relative_intensity": null, "raman_active": true, "kinetic_energy": "Ba 35%, La 25%, O 20%"}, {"frequency_cm-1": 151, "symmetry": "B1u (∥ c)", "relative_intensity": 29, "raman_active": false, "kinetic_energy": "Ti 75%, O 15%"}, {"frequency_cm-1": 152, "symmetry": "Au", "relative_intensity": null, "raman_active": false, "kinetic_energy": "Ti 85%"}, {"frequency_cm-1": 158, "symmetry": "B3u (∥ a)", "relative_intensity": 42, "raman_active": false, "kinetic_energy": "O 40%, La 34%, Ti 26%"}, {"frequency_cm-1": 159, "symmetry": "B2g", "relative_intensity": null, "raman_active": true, "kinetic_energy": "Ti 93%"}, {"frequency_cm-1": 159, "symmetry": "B1g", "relative_intensity": null, "raman_active": true, "kinetic_energy": "Ti 56%, La 23%, O 15%"}, {"frequency_cm-1": 169, "symmetry": "B3u (∥ a)", "relative_intensity": 85, "raman_active": false, "kinetic_energy": "Ti 60%, O 31%"}, {"frequency_cm-1": 170, "symmetry": "B3g", "relative_intensity": null, "raman_active": true, "kinetic_energy": "Ti 44%, La 35%"}, {"frequency_cm-1": 179, "symmetry": "B1u (∥ c)", "relative_intensity": 0, "raman_active": false, "kinetic_energy": "Ti 43%, O 42%"}, {"frequency_cm-1": 186, "symmetry": "B2u (∥ b)", "relative_intensity": 12, "raman_active": false, "kinetic_energy": "La 45%, O 33%, Ti 21%"}, {"frequency_cm-1": 188, "symmetry": "B1u (∥ c)", "relative_intensity": 70, "raman_active": false, "kinetic_energy": "Ti 53%, O 38%"}, {"frequency_cm-1": 198, "symmetry": "Ag", "relative_intensity": null, "raman_active": true, "kinetic_energy": "O 85%"}, {"frequency_cm-1": 207, "symmetry": "B1u (∥ c)", "relative_intensity": 0, "raman_active": false, "kinetic_energy": "Ti 51%, O 42%"}, {"frequency_cm-1": 208, "symmetry": "B2u (∥ b)", "relative_intensity": 2, "raman_active": false, "kinetic_energy": "O 69%, Ti 27%"}, {"frequency_cm-1": 217, "symmetry": "B2u (∥ b)", "relative_intensity": 0, "raman_active": false, "kinetic_energy": "O 65%, Ti 32%"}, {"frequency_cm-1": 224, "symmetry": "Ag", "relative_intensity": null, "raman_active": true, "kinetic_energy": "Ti 42%, O 34%, La 25%"}, {"frequency_cm-1": 224, "symmetry": "B1u (∥ c)", "relative_intensity": 33, "raman_active": false, "kinetic_energy": "O 84%"}, {"frequency_cm-1": 227, "symmetry": "B1g", "relative_intensity": null, "raman_active": true, "kinetic_energy": "O 80%, Ti 18%", "motion": "stretches Ti–O"}, {"frequency_cm-1": 230, "symmetry": "B3g", "relative_intensity": null, "raman_active": true, "kinetic_energy": "O 39%, Ti 34%, La 26%"}, {"frequency_cm-1": 231, "symmetry": "B3u (∥ a)", "relative_intensity": 44, "raman_active": false, "kinetic_energy": "O 88%", "motion": "stretches Ti–O"}, {"frequency_cm-1": 232, "symmetry": "B2u (∥ b)", "relative_intensity": 4, "raman_active": false, "kinetic_energy": "O 85%"}, {"frequency_cm-1": 235, "symmetry": "Au", "relative_intensity": null, "raman_active": false, "kinetic_energy": "O 93%"}, {"frequency_cm-1": 257, "symmetry": "B3g", "relative_intensity": null, "raman_active": true, "kinetic_energy": "O 72%, Ti 22%", "motion": "stretches Ti–O"}, {"frequency_cm-1": 262, "symmetry": "Ag", "relative_intensity": null, "raman_active": true, "kinetic_energy": "O 90%"}, {"frequency_cm-1": 264, "symmetry": "B3u (∥ a)", "relative_intensity": 6, "raman_active": false, "kinetic_energy": "O 95%"}, {"frequency_cm-1": 277, "symmetry": "B1u (∥ c)", "relative_intensity": 62, "raman_active": false, "kinetic_energy": "O 89%"}, {"frequency_cm-1": 281, "symmetry": "Au", "relative_intensity": null, "raman_active": false, "kinetic_energy": "O 92%"}, {"frequency_cm-1": 287, "symmetry": "B2u (∥ b)", "relative_intensity": 0, "raman_active": false, "kinetic_energy": "O 90%"}, {"frequency_cm-1": 288, "symmetry": "B1g", "relative_intensity": null, "raman_active": true, "kinetic_energy": "O 92%"}, {"frequency_cm-1": 292, "symmetry": "B3u (∥ a)", "relative_intensity": 22, "raman_active": false, "kinetic_energy": "O 89%"}, {"frequency_cm-1": 294, "symmetry": "B2g", "relative_intensity": null, "raman_active": true, "kinetic_energy": "O 93%"}, {"frequency_cm-1": 295, "symmetry": "B3g", "relative_intensity": null, "raman_active": true, "kinetic_energy": "O 97%"}, {"frequency_cm-1": 298, "symmetry": "B1u (∥ c)", "relative_intensity": 29, "raman_active": false, "kinetic_energy": "O 89%"}, {"frequency_cm-1": 299, "symmetry": "Ag", "relative_intensity": null, "raman_active": true, "kinetic_energy": "O 75%, Ti 23%"}, {"frequency_cm-1": 302, "symmetry": "B2u (∥ b)", "relative_intensity": 0, "raman_active": false, "kinetic_energy": "O 56%, Ti 43%"}, {"frequency_cm-1": 308, "symmetry": "B3g", "relative_intensity": null, "raman_active": true, "kinetic_energy": "O 93%"}, {"frequency_cm-1": 321, "symmetry": "B1g", "relative_intensity": null, "raman_active": true, "kinetic_energy": "O 98%"}, {"frequency_cm-1": 328, "symmetry": "B2g", "relative_intensity": null, "raman_active": true, "kinetic_energy": "O 100%"}, {"frequency_cm-1": 330, "symmetry": "Ag", "relative_intensity": null, "raman_active": true, "kinetic_energy": "O 84%, Ti 16%"}, {"frequency_cm-1": 330, "symmetry": "B1g", "relative_intensity": null, "raman_active": true, "kinetic_energy": "O 99%"}, {"frequency_cm-1": 330, "symmetry": "B2u (∥ b)", "relative_intensity": 0, "raman_active": false, "kinetic_energy": "O 88%"}, {"frequency_cm-1": 337, "symmetry": "B1u (∥ c)", "relative_intensity": 0, "raman_active": false, "kinetic_energy": "O 72%, Ti 25%"}, {"frequency_cm-1": 340, "symmetry": "B2u (∥ b)", "relative_intensity": 0, "raman_active": false, "kinetic_energy": "O 95%"}, {"frequency_cm-1": 359, "symmetry": "Ag", "relative_intensity": null, "raman_active": true, "kinetic_energy": "O 98%"}, {"frequency_cm-1": 367, "symmetry": "B3u (∥ a)", "relative_intensity": 10, "raman_active": false, "kinetic_energy": "O 99%"}, {"frequency_cm-1": 370, "symmetry": "B3g", "relative_intensity": null, "raman_active": true, "kinetic_energy": "O 83%, Ti 15%"}, {"frequency_cm-1": 374, "symmetry": "B1g", "relative_intensity": null, "raman_active": true, "kinetic_energy": "O 99%"}, {"frequency_cm-1": 392, "symmetry": "B2u (∥ b)", "relative_intensity": 41, "raman_active": false, "kinetic_energy": "O 73%, Ti 25%"}, {"frequency_cm-1": 399, "symmetry": "B1u (∥ c)", "relative_intensity": 3, "raman_active": false, "kinetic_energy": "O 59%, Ti 35%"}, {"frequency_cm-1": 445, "symmetry": "B2u (∥ b)", "relative_intensity": 54, "raman_active": false, "kinetic_energy": "O 61%, Ti 38%"}, {"frequency_cm-1": 459, "symmetry": "Au", "relative_intensity": null, "raman_active": false, "kinetic_energy": "O 100%", "motion": "stretches Ti–O"}, {"frequency_cm-1": 461, "symmetry": "Ag", "relative_intensity": null, "raman_active": true, "kinetic_energy": "O 80%, Ti 19%"}, {"frequency_cm-1": 471, "symmetry": "B2u (∥ b)", "relative_intensity": 12, "raman_active": false, "kinetic_energy": "O 67%, Ti 31%"}, {"frequency_cm-1": 473, "symmetry": "B2g", "relative_intensity": null, "raman_active": true, "kinetic_energy": "O 100%", "motion": "stretches Ti–O"}, {"frequency_cm-1": 494, "symmetry": "B2u (∥ b)", "relative_intensity": 2, "raman_active": false, "kinetic_energy": "O 63%, Ti 35%"}, {"frequency_cm-1": 496, "symmetry": "B1u (∥ c)", "relative_intensity": 0, "raman_active": false, "kinetic_energy": "O 87%", "motion": "stretches Ti–O"}, {"frequency_cm-1": 506, "symmetry": "Ag", "relative_intensity": null, "raman_active": true, "kinetic_energy": "O 82%"}, {"frequency_cm-1": 512, "symmetry": "B3u (∥ a)", "relative_intensity": 7, "raman_active": false, "kinetic_energy": "O 100%", "motion": "stretches Ti–O"}, {"frequency_cm-1": 513, "symmetry": "B1u (∥ c)", "relative_intensity": 12, "raman_active": false, "kinetic_energy": "O 97%", "motion": "stretches Ti–O"}, {"frequency_cm-1": 513, "symmetry": "B3g", "relative_intensity": null, "raman_active": true, "kinetic_energy": "O 100%", "motion": "stretches Ti–O"}, {"frequency_cm-1": 517, "symmetry": "B1g", "relative_intensity": null, "raman_active": true, "kinetic_energy": "O 100%", "motion": "stretches Ti–O"}, {"frequency_cm-1": 522, "symmetry": "Au", "relative_intensity": null, "raman_active": false, "kinetic_energy": "O 100%", "motion": "stretches Ti–O"}, {"frequency_cm-1": 524, "symmetry": "B3g", "relative_intensity": null, "raman_active": true, "kinetic_energy": "O 99%", "motion": "stretches Ti–O"}, {"frequency_cm-1": 525, "symmetry": "Ag", "relative_intensity": null, "raman_active": true, "kinetic_energy": "O 70%, Ti 29%"}, {"frequency_cm-1": 545, "symmetry": "B1u (∥ c)", "relative_intensity": 34, "raman_active": false, "kinetic_energy": "O 99%", "motion": "stretches Ti–O"}, {"frequency_cm-1": 549, "symmetry": "B3u (∥ a)", "relative_intensity": 29, "raman_active": false, "kinetic_energy": "O 100%", "motion": "stretches Ti–O"}, {"frequency_cm-1": 552, "symmetry": "B2u (∥ b)", "relative_intensity": 0, "raman_active": false, "kinetic_energy": "O 58%, Ti 42%"}, {"frequency_cm-1": 585, "symmetry": "B2u (∥ b)", "relative_intensity": 85, "raman_active": false, "kinetic_energy": "O 80%, Ti 20%", "motion": "stretches Ti–O"}, {"frequency_cm-1": 644, "symmetry": "B1u (∥ c)", "relative_intensity": 9, "raman_active": false, "kinetic_energy": "O 81%, Ti 19%", "motion": "stretches Ti–O"}, {"frequency_cm-1": 656, "symmetry": "Ag", "relative_intensity": null, "raman_active": true, "kinetic_energy": "O 97%", "motion": "stretches Ti–O"}, {"frequency_cm-1": 670, "symmetry": "B3g", "relative_intensity": null, "raman_active": true, "kinetic_energy": "O 86%", "motion": "stretches Ti–O"}, {"frequency_cm-1": 757, "symmetry": "B3g", "relative_intensity": null, "raman_active": true, "kinetic_energy": "O 99%", "motion": "stretches Ti–O"}, {"frequency_cm-1": 784, "symmetry": "B1u (∥ c)", "relative_intensity": 0, "raman_active": false, "kinetic_energy": "O 87%", "motion": "stretches Ti–O"}, {"frequency_cm-1": 793, "symmetry": "B3g", "relative_intensity": null, "raman_active": true, "kinetic_energy": "O 85%, Ti 15%", "motion": "stretches Ti–O"}, {"frequency_cm-1": 827, "symmetry": "B2u (∥ b)", "relative_intensity": 34, "raman_active": false, "kinetic_energy": "O 75%, Ti 24%", "motion": "stretches Ti–O"}, {"frequency_cm-1": 879, "symmetry": "Ag", "relative_intensity": null, "raman_active": true, "kinetic_energy": "O 74%, Ti 26%", "motion": "stretches Ti–O"}]}, "structure": {"cell": {"a": 3.914, "b": 28.37, "c": 7.679}, "sites": [["Ba", "4c", 0, 0.2589, 0.25], ["La", "4c", 0, 0.4266, 0.25], ["La", "4c", 0, 0.579, 0.25], ["Ti", "4a", 0, 0, 0], ["Ti", "8f", 0, 0.1473, 0.5039], ["O", "4b", 0, 0.5, 0], ["O", "4c", 0, 0.1456, 0.25], ["O", "4c", 0, 0.875, 0.25], ["O", "4c", 0, 0.9865, 0.25], ["O", "8f", 0, 0.0669, 0.0424], ["O", "8f", 0, 0.2081, 0.5433], ["O", "8f", 0, 0.367, 0.0064]], "relaxed_in": "r²SCAN", "starting_structure": "a calculated one from the Materials Project"}, "ground_state": {"method": "r²SCAN", "program": "dft", "energy_above_hull_meV_per_atom": 0, "magnetic_order": "none"}, "notes_on_the_results": {"notes": ["The second strongest line, at 585 cm⁻¹, is 85% as strong as the strongest, so a small error could make them change places.", "The Born charges, as means over directions and each element's atoms, are 2.99 for Ba, 4.10 for La, 5.65 for Ti and −2.81 for O. A line's dipole needn't follow from the mean Born charges, since their principal values run from −5.35 to −1.47 for O.", "The remaining notes are on the crystal's structure and ground state.", "The crystal's relaxation began in space group Cmc2_1 with 32 atoms in the primitive cell, and ended within 0.03 Å of the higher symmetry of space group Cmcm."]}, "run_times": {"this_property": ["r²SCAN DFPT Γ-point phonons, permittivity and Born charges with their ground state (32 atoms, 60 k-points, further k-points of its own for the field's response): 5.4 min on 16 vCPUs (Intel Xeon)."]}}